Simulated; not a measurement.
{"formula": "PdSe", "space_group": "P4_2/m", "property": "Seebeck coefficient against doping and temperature", "of": {"carriers": "holes"}, "method": {"name": "Boltzmann equation at a constant relaxation time, on HSE06's bands with spin–orbit coupling, as our own script fitted them to its levels and r²SCAN's", "program": "The DFT code and BoltzTraP2 26.3.1", "known_error": "In our tests on five undoped semimetals at 300 K, it had the wrong sign in two, and missed the measured coefficients by 8 to 79 μV/K, while it gave another, Fe₂VAl, a false gap of about 1 eV. In later tests with the DFT code on ScAs and WSi₂, whose bands overlap by over 1 eV, it had the right signs, and missed their small coefficients by up to 7 μV/K. Our only test on a doped crystal whose bands overlap by over 0.1 eV in r²SCAN was Cu₃SbSe₄, which is really a semiconductor, and there it missed measured coefficients by up to 370 μV/K."}, "notes": ["BoltzTraP2 interpolated the bands from 147 k-points that symmetry leaves distinct, and misses further points near the edges by about 3 meV.", "The undoped values hang on the gap, and the coefficient above all on the assumption that electrons and holes have the same relaxation time. At 300 K they hold only for a perfect crystal, since a real one's defects can outnumber so few carriers.", "Each mass is that of one parabolic band with as many holes and the same conductivity or Seebeck coefficient. Those are of the holes alone, and count the undoped crystal's own among them.", "The values without an axis are for grains of all orientations side by side.", "While one sign of carrier conducts, the coefficient depends on how the relaxation time changes with energy, and not on its length. The second set of values has scattering in proportion to the density of states, which in doped crystals missed measurements by more, nearly always falling short, and sometimes had the wrong sign.", "The highest power factor is sought among the dopings of 10¹⁷ to 10²¹ per cm³ that give the coefficient the carriers' own sign, and leave the Fermi level within 0.5 eV of the gap.", "Doping only moves the Fermi level in the static crystal's bands, which is crude at 10²¹ per cm³. Phonon drag and polarons are left out, and whether the crystal can be so doped or so heated isn't calculated."], "caution": "Some of these results are doubtful; see the notes after them.", "values": {"net_doping_per_cm3": [1e+18, 1e+19, 1e+20, 1e+21], "seebeck_coefficient_microvolt_per_K": {"300 K": [566, 393, 210, 74], "600 K": [-97, 223, 298, 126], "900 K": [-106, -60, 250, 161]}, "seebeck_coefficient_with_scattering_by_density_of_states_microvolt_per_K": {"300 K": [301, 316, 138, 24], "600 K": [-287, -274, 164, 64], "900 K": [-201, -214, -173, 80]}, "seebeck_coefficient_by_axis_microvolt_per_K": {"a": {"300 K": [558, 385, 201, 69], "600 K": [-121, 196, 290, 123], "900 K": [-125, -83, 234, 160]}, "c": {"300 K": [591, 417, 235, 84], "600 K": [-24, 295, 316, 133], "900 K": [-46, 13, 287, 162]}}, "conductivity_over_relaxation_time_1e18_per_ohm_m_s": {"300 K": [0.026, 0.26, 2.5, 22], "600 K": [0.35, 0.35, 2.2, 18], "900 K": [1.6, 1.5, 2.1, 15]}, "conductivity_over_relaxation_time_by_axis_1e18_per_ohm_m_s": {"a": {"300 K": [0.03, 0.29, 2.8, 22], "600 K": [0.39, 0.38, 2.3, 18], "900 K": [1.9, 1.7, 2.2, 15]}, "c": {"300 K": [0.02, 0.19, 2.0, 22], "600 K": [0.25, 0.29, 2.0, 19], "900 K": [1.1, 1.1, 1.9, 15]}}, "undoped_seebeck_coefficient_microvolt_per_K": {"300 K": -227, "600 K": -131, "900 K": -110}, "undoped_seebeck_coefficient_with_scattering_by_density_of_states_microvolt_per_K": {"300 K": -508, "600 K": -281, "900 K": -200}, "undoped_seebeck_coefficient_by_axis_microvolt_per_K": {"a": {"300 K": -237, "600 K": -152, "900 K": -128}, "c": {"300 K": -195, "600 K": -65, "900 K": -51}}, "undoped_conductivity_over_relaxation_time_1e18_per_ohm_m_s": {"300 K": 0.0078, "600 K": 0.37, "900 K": 1.6}, "undoped_conductivity_over_relaxation_time_by_axis_1e18_per_ohm_m_s": {"a": {"300 K": 0.0089, "600 K": 0.42, "900 K": 1.9}, "c": {"300 K": 0.0054, "600 K": 0.26, "900 K": 1.2}}, "undoped_carriers_of_each_sign_per_cm3": {"300 K": 7.6e+16, "600 K": 3.8e+18, "900 K": 1.9e+19}, "fermi_level_below_the_valence_band_top_eV": {"300 K": [-0.11, -0.05, 0.02, 0.14], "600 K": [-0.21, -0.16, -0.04, 0.12], "900 K": [-0.26, -0.24, -0.13, 0.08]}, "conductivity_mass_in_electron_masses": {"300 K": [1.1, 1.1, 1.1, 1.3], "600 K": [1.3, 1.3, 1.3, 1.5], "900 K": [1.6, 1.6, 1.6, 1.9]}, "seebeck_mass_in_electron_masses": {"300 K": [2.1, 2.1, 2.3, 2.6], "600 K": [2.4, 2.4, 2.4, 2.4], "900 K": [2.4, 2.4, 2.4, 2.3]}, "highest_power_factor_over_relaxation_time_1e10_W_per_m_K2_s": {"300 K": 15, "600 K": 31, "900 K": 39}, "doping_at_that_power_factor_per_cm3": {"300 K": 4e+20, "600 K": 6e+20, "900 K": 9e+20}, "seebeck_coefficient_at_that_power_factor_microvolt_per_K": {"300 K": 119, "600 K": 162, "900 K": 172}, "gap_of_these_bands_eV": 0.29}, "structure": {"cell": {"a": 6.789, "c": 6.96}, "sites": [["Pd", "2c", 0, 0.5, 0], ["Pd", "2e", 0, 0, 0.25], ["Pd", "4j", 0.4683, 0.2599, 0], ["Se", "8k", 0.1935, 0.3077, 0.229]], "relaxed_in": "r²SCAN", "starting_structure": "a calculated one from the Materials Project"}, "ground_state": {"method": "r²SCAN", "program": "dft", "energy_above_hull_meV_per_atom": 0, "magnetic_order": "none"}, "notes_on_the_results": {"notes": ["The bands are r²SCAN's, corrected by a fit to HSE06's own levels at 48 k-points. Near the edges the fit misses a point that is left out of it by about 16 meV, on average.", "The bands have a gap of 0.29 eV, against an overlap of 0.16 eV in r²SCAN with spin–orbit coupling.", "Within 0.3 eV of their top, the valence bands have maxima at X (2 valleys), at Z (one valley, shared by 2 bands, 0.06 eV lower) and at X (2 valleys, 0.26 eV lower). Near the valence band's top the fit misses one of HSE06's own levels by 37 meV, so a valley there may be only the fit's, and the holes' masses and coefficients may be well off. Valleys with a barrier of under 15 meV between them count as one.", "If the real crystal has a gap, even HSE06 may leave it too narrow or closed, since the structure was relaxed without one, which can move the bonds that set it.", "The undoped crystal's own electrons and holes change the coefficient by 10 μV/K or more up to 10¹⁸ per cm³ at 300 K, up to 10¹⁹ at 600 K and up to 10²⁰ at 900 K, and the second set's often at heavier doping and lower temperature too. Those values, of which some even have their sign reversed, hang on the gap, and on giving electrons and holes the same relaxation time.", "The remaining notes are on the crystal's structure and ground state.", "The ground state's bands, in r²SCAN, touch or overlap only slightly, and that functional can close a real gap."]}, "run_times": {"this_property": ["r²SCAN+SOC single point with band energies, 10 runs (16 atoms, 144 k-points): from 32 s (bands at 6 k-points) to 70 s (bands at 54 k-points) on 16 vCPUs (AMD EPYC), summing to 8.8 min.", "Gaussian-process model of a hybrid's correction to the bands, 4 runs: 2 to 3 s each on 4 vCPUs (AMD EPYC), summing to 9 s.", "HSE06+SOC single point with band energies, 7 runs (16 atoms, 3×3×3 k-mesh, bands at 6 k-points, light settings): 3.0 to 5.7 min each on 16 vCPUs, summing to 30 min.", "BoltzTraP2, band interpolation and Boltzmann transport (16 atoms, 14 bands, 147 irreducible k-points): 6 s on 4 vCPUs (AMD EPYC).", "BoltzTraP2, band interpolation and search for valleys (16 atoms, 14 bands, 147 irreducible k-points): 3 s on 4 vCPUs (AMD EPYC).", "Together these used 10 vCPU-hours."]}}